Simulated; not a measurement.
{"material": "TiN(001) on LaInO₃(001) (orthorhombic perovskite structure)", "family": "metal films on ceramics with which they would react", "design": {"metal": "TiN(001)", "substrate": "LaInO3(001)"}, "interface": "TiN(001) on LaInO₃(001) (orthorhombic perovskite structure)", "metal_structure": "rock salt", "model": "A clean film on a clean face, at 0 K. It is strained to a common cell with at least six of its atoms to a layer, and never to a smaller one or a multiple of that, even where the two lattices match, so it usually meets the face at many different sites. The work of adhesion is the work to part them, or twice the metal's surface energy if that is less. The contact angle follows from it by the Young–Dupré equation.", "method": "r²SCAN+rVV10 with PAW at 450 eV, in the DFT code. The learned potential PET-MAD searched for the face's reconstruction and the film's placing, and DFT relaxed the lowest that it found, with the ceramic's lower half held and the film's outer layers rigid. There is no dipole correction. The metal's surface energy is for the film's own strain, by r²SCAN+rVV10, with its own PAW datasets and a smooth cutoff centred on 510 eV. The crystal was strained in the plane as the film is, and its planes' spacing was relaxed. A slab of eight such planes, with one cell in the plane and so no room to reconstruct, was relaxed, and counted from that crystal. With no strain that method gives 1.77 J/m², against 1.78 at 450 eV in the DFT code. Each material's crystal, the ceramic's surface energy and an insulator's band edges were calculated once beforehand, and aren't among this design's timed runs. The crystals and edges are from the DFT code, and a surface energy whose method isn't given above is from the DFT code.", "check_against_measurements": {"summary": "This method failed its check. On 45 pairs that would react, changes in the work of adhesion were 1.3 J/m² from those of liquid drops, mostly read at second hand, where 0.45 was allowed and predicting none gives 0.94. Under half of the large changes had the right sign. The drops' works were divided by 0.78, for temperature. A real drop lies on the products of its reaction, while this film lies on the unreacted crystal. The angle was not scored, and the height and any barrier are unchecked.", "properties": {}}, "warnings": ["A barrier below about 1 eV may be no barrier at all, since r²SCAN's Fermi level stops near its own conduction edge, which lies up to 0.8 eV below HSE06's.", "The film is perfectly ordered, and none of its elements is let gather at a face. Its contact angle is only formal."], "caution": "Some of these results are doubtful; see the notes after them.", "work_of_adhesion_J_per_m2": 1.97, "work_to_part_J_per_m2": 1.97, "work_to_part_before_sides_relax_J_per_m2": 4.08, "work_to_part_by_PET_MAD_J_per_m2": 1.43, "given_back_as_sides_relax_J_per_m2": {"film": 0.66, "ceramic": 1.45}, "contact_angle_degrees": 72, "metal_surface_energy_J_per_m2": 1.5, "ceramic_surface_energy_mean_of_both_faces_J_per_m2": 1.44, "first_layer_above_highest_ceramic_atom_angstrom": 1.98, "first_layer_to_nearest_ceramic_atom": {"N–O": {"least_angstrom": 2.66, "mean_angstrom": 2.98, "film_atoms": 12, "film_atoms_near_the_least": 11, "near_means_within_angstrom": 0.35}, "N–La": {"least_angstrom": 3.2, "mean_angstrom": 3.96, "film_atoms": 12, "film_atoms_near_the_least": 4, "near_means_within_angstrom": 0.35}, "N–In": {"least_angstrom": 3.08, "mean_angstrom": 3.74, "film_atoms": 12, "film_atoms_near_the_least": 2, "near_means_within_angstrom": 0.35}, "Ti–O": {"least_angstrom": 1.8, "mean_angstrom": 2.74, "film_atoms": 12, "film_atoms_near_the_least": 5, "near_means_within_angstrom": 0.35}, "Ti–La": {"least_angstrom": 3.45, "mean_angstrom": 3.91, "film_atoms": 12, "film_atoms_near_the_least": 8, "near_means_within_angstrom": 0.35}, "Ti–In": {"least_angstrom": 3.03, "mean_angstrom": 3.68, "film_atoms": 12, "film_atoms_near_the_least": 2, "near_means_within_angstrom": 0.35}}, "in_the_top_angstrom_of_a_cell_of_the_bare_face": "3 O, 2 La and 2 In", "area_angstrom2": 97.5, "film_principal_strains": [-0.0274, -0.0637], "angle_as_laid_between_film_shortest_in_plane_bond_and_face_shortest_repeat_degrees": 0.0, "k_mesh": [3, 2, 1], "electron_barrier_with_HSE06_edges_eV": 0.73, "ceramic_HSE06_gap_on_its_mesh_eV": 4.39, "barrier_range_over_the_middle_atoms_eV": 0.73, "barrier_definition": "The bulk's HSE06 conduction edge, lined up on the electrostatic potential at the slab's middle atoms, less the slab's r²SCAN+rVV10 Fermi level. The range is the span of those atoms' line-ups. That span is between single sites of a thin, relaxed slab, and isn't the mean's error. In 173 test designs the innermost atoms alone moved the mean by at most about 0.25 eV.", "bulk_HSE06_and_r2SCAN_edges_seconds_on_16_CPUs": 162, "crystals": ["LaInO₃ is indexed in Pnma, with a = 5.934 Å, b = 8.219 Å, c = 5.718 Å, as DFT relaxed it. It started from the Crystallography Open Database's entry 2013696, which PET-MAD relaxed first."], "structure_relaxed_by_PET_MAD": {"cell_angstrom": [[0.0, 8.219, 0.0], [-11.869, 0.0, 0.0], [0.0, 0.0, 30.134]], "elements": ["O", "O", "O", "O", "O", "O", "La", "La", "In", "In", "In", "In", "La", "La", "O", "O", "O", "O", "O", "O", "O", "O", "O", "O", "O", "O", "La", "La", "In", "In", "In", "In", "La", "La", "O", "O", "O", "O", "O", "O", "O", "O", "O", "O", "O", "O", "La", "La", "In", "In", "In", "In", "La", "La", "O", "O", "O", "O", "O", "O", "O", "O", "O", "O", "O", "O", "La", "La", "In", "In", "In", "In", "La", "La", "O", "O", "O", "O", "O", "O", "Ti", "Ti", "Ti", "Ti", "Ti", "Ti", "Ti", "Ti", "Ti", "Ti", "Ti", "Ti", "N", "N", "N", "N", "N", "N", "N", "N", "N", "N", "N", "N", "Ti", "Ti", "Ti", "Ti", "Ti", "Ti", "Ti", "Ti", "Ti", "Ti", "Ti", "Ti", "N", "N", "N", "N", "N", "N", "N", "N", "N", "N", "N", "N", "Ti", "Ti", "Ti", "Ti", "Ti", "Ti", "Ti", "Ti", "Ti", "Ti", "Ti", "Ti", "N", "N", "N", "N", "N", "N", "N", "N", "N", "N", "N", "N", "Ti", "Ti", "Ti", "Ti", "Ti", "Ti", "Ti", "Ti", "Ti", "Ti", "Ti", "Ti", "N", "N", "N", "N", "N", "N", "N", "N", "N", "N", "N", "N"], "positions_angstrom": [[-2.152, 4.197, 5.5], [-8.086, 4.197, 5.5], [-2.152, 8.13, 5.5], [-8.086, 8.13, 5.5], [-11.554, 2.054, 5.646], [-5.62, 2.054, 5.646], [-3.191, 6.163, 6.271], [-9.125, 6.163, 6.271], [-6.187, 0.082, 6.353], [-0.253, 0.082, 6.353], [-6.187, 4.025, 6.353], [-0.253, 4.025, 6.353], [-3.24, 2.054, 6.011], [-9.175, 2.054, 6.011], [-5.663, 6.164, 6.522], [-11.597, 6.164, 6.522], [-4.272, 3.704, 7.445], [-10.206, 3.704, 7.445], [-4.272, 0.404, 7.445], [-10.206, 0.404, 7.445], [-1.091, 3.756, 8.256], [-7.026, 3.756, 8.256], [-1.092, 0.353, 8.255], [-7.026, 0.353, 8.255], [-2.704, 6.164, 8.518], [-8.638, 6.164, 8.518], [-5.642, 2.054, 9.151], [-11.576, 2.054, 9.151], [-2.988, 0.009, 9.166], [-8.923, 0.009, 9.166], [-2.988, 4.099, 9.167], [-8.922, 4.099, 9.167], [-0.289, 6.164, 9.259], [-6.223, 6.164, 9.259], [-3.253, 2.054, 9.793], [-9.187, 2.054, 9.793], [-4.758, 4.597, 10.318], [-10.692, 4.597, 10.318], [-4.758, 7.732, 10.318], [-10.692, 7.732, 10.318], [-1.8, 4.675, 10.882], [-7.759, 4.622, 10.98], [-1.802, 7.65, 10.884], [-7.763, 7.709, 10.984], [-0.263, 2.055, 11.488], [-6.256, 2.049, 11.468], [-3.2, 6.161, 11.992], [-9.22, 6.163, 12.004], [-5.978, 0.008, 12.057], [-0.039, -0.011, 12.011], [-5.984, 4.096, 12.063], [-0.038, 4.121, 12.011], [-2.802, 2.055, 12.09], [-8.684, 2.052, 12.23], [-5.627, 6.159, 12.732], [-11.683, 6.165, 12.718], [-4.292, 3.547, 13.33], [-10.24, 3.626, 13.398], [-4.287, 0.551, 13.332], [-10.225, 0.476, 13.389], [-1.508, 3.672, 13.506], [-7.238, 3.52, 13.793], [-1.506, 0.447, 13.506], [-7.194, 0.501, 13.84], [-2.728, 6.167, 14.543], [-8.465, 6.152, 14.228], [-5.646, 2.051, 14.815], [-0.15, 2.063, 14.657], [-2.958, 0.035, 15.045], [-8.951, -0.052, 15.162], [-2.966, 4.082, 15.037], [-8.922, 4.144, 15.157], [-0.3, 6.161, 14.962], [-6.182, 6.216, 14.905], [-2.98, 2.06, 15.854], [-10.439, 2.053, 16.166], [-4.945, 4.306, 15.942], [-12.817, 4.186, 16.037], [-4.928, 8.047, 15.962], [-12.81, 8.146, 16.033], [-4.882, -0.028, 17.884], [-4.886, 4.142, 17.841], [-6.832, 2.054, 18.392], [-8.806, -0.02, 18.242], [-6.844, 6.163, 18.418], [-8.805, 4.129, 18.237], [-10.74, 2.054, 17.926], [-12.761, -0.011, 17.937], [-10.774, 6.163, 18.392], [-12.761, 4.121, 17.944], [-2.896, 2.057, 17.924], [-2.886, 6.164, 18.362], [-4.87, 6.164, 18.158], [-4.883, 2.061, 18.05], [-6.823, -0.002, 18.184], [-8.809, 6.164, 18.136], [-6.817, 4.113, 18.198], [-8.784, 2.056, 18.25], [-10.796, -0.002, 18.202], [-12.757, 6.166, 18.113], [-10.794, 4.113, 18.198], [-12.76, 2.056, 18.139], [-2.895, -0.001, 18.144], [-2.902, 4.113, 18.145], [-2.881, 0.014, 20.336], [-2.882, 4.095, 20.336], [-4.831, 2.056, 20.381], [-6.817, 0.002, 20.377], [-4.848, 6.165, 20.38], [-6.816, 4.105, 20.38], [-8.829, 2.054, 20.396], [-10.806, 0.012, 20.379], [-8.817, 6.163, 20.398], [-10.806, 4.097, 20.38], [-12.774, 2.055, 20.333], [-12.776, 6.165, 20.373], [-4.848, 0.006, 20.308], [-4.848, 4.106, 20.319], [-6.825, 2.054, 20.368], [-8.813, 0.001, 20.333], [-6.831, 6.163, 20.39], [-8.812, 4.108, 20.332], [-10.799, 2.055, 20.338], [-12.773, 0.007, 20.302], [-10.796, 6.164, 20.37], [-12.774, 4.104, 20.3], [-2.874, 2.055, 20.265], [-2.877, 6.164, 20.36], [-4.855, 0.001, 22.521], [-4.855, 4.11, 22.521], [-6.833, 2.056, 22.521], [-8.811, 0.001, 22.521], [-6.833, 6.165, 22.521], [-8.811, 4.11, 22.521], [-10.789, 2.056, 22.521], [-12.767, 0.001, 22.521], [-10.789, 6.165, 22.521], [-12.767, 4.11, 22.521], [-2.877, 2.056, 22.521], [-2.877, 6.165, 22.521], [-4.855, 6.165, 22.522], [-4.855, 2.056, 22.522], [-6.833, 0.001, 22.522], [-8.811, 6.165, 22.522], [-6.833, 4.111, 22.522], [-8.811, 2.056, 22.522], [-10.789, 0.001, 22.522], [-12.767, 6.165, 22.522], [-10.789, 4.111, 22.522], [-12.767, 2.056, 22.522], [-2.877, 0.001, 22.522], [-2.877, 4.111, 22.522], [-2.877, 0.001, 24.634], [-2.877, 4.11, 24.634], [-4.855, 2.056, 24.634], [-6.833, 0.001, 24.634], [-4.855, 6.165, 24.634], [-6.833, 4.11, 24.634], [-8.811, 2.056, 24.634], [-10.789, 0.001, 24.634], [-8.811, 6.165, 24.634], [-10.789, 4.11, 24.634], [-12.767, 2.056, 24.634], [-12.767, 6.165, 24.634], [-4.855, 0.001, 24.634], [-4.855, 4.11, 24.634], [-6.833, 2.056, 24.634], [-8.811, 0.001, 24.634], [-6.833, 6.165, 24.634], [-8.811, 4.11, 24.634], [-10.789, 2.056, 24.634], [-12.767, 0.001, 24.634], [-10.789, 6.165, 24.634], [-12.767, 4.11, 24.634], [-2.877, 2.056, 24.634], [-2.877, 6.165, 24.634]]}, "structure_relaxed_by_DFT": {"cell_angstrom": [[0.0, 8.219, 0.0], [-11.869, 0.0, 0.0], [0.0, 0.0, 30.134]], "elements": ["O", "O", "O", "O", "O", "O", "La", "La", "In", "In", "In", "In", "La", "La", "O", "O", "O", "O", "O", "O", "O", "O", "O", "O", "O", "O", "La", "La", "In", "In", "In", "In", "La", "La", "O", "O", "O", "O", "O", "O", "O", "O", "O", "O", "O", "O", "La", "La", "In", "In", "In", "In", "La", "La", "O", "O", "O", "O", "O", "O", "O", "O", "O", "O", "O", "O", "La", "La", "In", "In", "In", "In", "La", "La", "O", "O", "O", "O", "O", "O", "Ti", "Ti", "Ti", "Ti", "Ti", "Ti", "Ti", "Ti", "Ti", "Ti", "Ti", "Ti", "N", "N", "N", "N", "N", "N", "N", "N", "N", "N", "N", "N", "Ti", "Ti", "Ti", "Ti", "Ti", "Ti", "Ti", "Ti", "Ti", "Ti", "Ti", "Ti", "N", "N", "N", "N", "N", "N", "N", "N", "N", "N", "N", "N", "Ti", "Ti", "Ti", "Ti", "Ti", "Ti", "Ti", "Ti", "Ti", "Ti", "Ti", "Ti", "N", "N", "N", "N", "N", "N", "N", "N", "N", "N", "N", "N", "Ti", "Ti", "Ti", "Ti", "Ti", "Ti", "Ti", "Ti", "Ti", "Ti", "Ti", "Ti", "N", "N", "N", "N", "N", "N", "N", "N", "N", "N", "N", "N"], "positions_angstrom": [[-2.152, 4.197, 5.5], [-8.086, 4.197, 5.5], [-2.152, 8.13, 5.5], [-8.086, 8.13, 5.5], [-11.554, 2.054, 5.646], [-5.62, 2.054, 5.646], [-3.191, 6.163, 6.271], [-9.125, 6.163, 6.271], [-6.187, 0.082, 6.353], [-0.253, 0.082, 6.353], [-6.187, 4.025, 6.353], [-0.253, 4.025, 6.353], [-3.24, 2.054, 6.011], [-9.175, 2.054, 6.011], [-5.663, 6.164, 6.522], [-11.597, 6.164, 6.522], [-4.272, 3.704, 7.445], [-10.206, 3.704, 7.445], [-4.272, 0.404, 7.445], [-10.206, 0.404, 7.445], [-1.091, 3.756, 8.256], [-7.026, 3.756, 8.256], [-1.092, 0.353, 8.255], [-7.026, 0.353, 8.255], [-2.704, 6.164, 8.518], [-8.638, 6.164, 8.518], [-5.642, 2.054, 9.151], [-11.576, 2.054, 9.151], [-2.988, 0.009, 9.166], [-8.923, 0.009, 9.166], [-2.988, 4.099, 9.167], [-8.922, 4.099, 9.167], [-0.289, 6.164, 9.259], [-6.223, 6.164, 9.259], [-3.253, 2.054, 9.793], [-9.187, 2.054, 9.793], [-4.758, 4.597, 10.318], [-10.692, 4.597, 10.318], [-4.758, 7.732, 10.318], [-10.692, 7.732, 10.318], [-1.795, 4.675, 10.873], [-7.762, 4.625, 10.97], [-1.795, 7.652, 10.873], [-7.761, 7.702, 10.969], [-0.26, 2.054, 11.463], [-6.253, 2.054, 11.44], [-3.182, 6.164, 12.011], [-9.209, 6.164, 12.019], [-5.987, 0.008, 12.056], [-0.03, -0.004, 12.016], [-5.987, 4.101, 12.057], [-0.03, 4.113, 12.015], [-2.801, 2.055, 12.085], [-8.696, 2.055, 12.24], [-5.606, 6.164, 12.713], [-11.69, 6.164, 12.703], [-4.28, 3.562, 13.298], [-10.225, 3.65, 13.384], [-4.28, 0.547, 13.298], [-10.225, 0.459, 13.384], [-1.519, 3.67, 13.48], [-7.232, 3.539, 13.794], [-1.519, 0.44, 13.48], [-7.23, 0.568, 13.793], [-2.783, 6.164, 14.563], [-8.428, 6.165, 14.224], [-5.63, 2.054, 14.793], [-0.193, 2.055, 14.706], [-2.97, 0.046, 15.024], [-8.922, -0.043, 15.141], [-2.97, 4.064, 15.024], [-8.922, 4.153, 15.141], [-0.34, 6.164, 14.944], [-6.12, 6.166, 14.91], [-2.962, 2.055, 15.803], [-10.406, 2.055, 16.125], [-4.945, 4.272, 15.934], [-12.813, 4.19, 16.01], [-4.944, 8.058, 15.935], [-12.813, 8.139, 16.01], [-4.893, -0.026, 17.835], [-4.893, 4.137, 17.834], [-6.847, 2.055, 18.315], [-8.805, -0.033, 18.166], [-6.846, 6.165, 18.342], [-8.805, 4.144, 18.165], [-10.735, 2.056, 17.896], [-12.754, -0.009, 17.911], [-10.771, 6.165, 18.3], [-12.754, 4.12, 17.911], [-2.901, 2.055, 17.983], [-2.884, 6.165, 18.288], [-4.864, 6.165, 18.138], [-4.883, 2.056, 18.038], [-6.825, 0.001, 18.18], [-8.808, 6.165, 18.126], [-6.825, 4.11, 18.18], [-8.796, 2.056, 18.248], [-10.792, 0.01, 18.186], [-12.761, 6.165, 18.092], [-10.792, 4.101, 18.185], [-12.747, 2.056, 18.092], [-2.899, -0.004, 18.105], [-2.899, 4.115, 18.105], [-2.883, 0.025, 20.228], [-2.883, 4.086, 20.227], [-4.836, 2.056, 20.271], [-6.818, 0.01, 20.321], [-4.848, 6.165, 20.303], [-6.818, 4.101, 20.321], [-8.831, 2.056, 20.33], [-10.804, 0.023, 20.313], [-8.817, 6.165, 20.304], [-10.804, 4.088, 20.313], [-12.772, 2.056, 20.252], [-12.775, 6.165, 20.285], [-4.848, 0.002, 20.298], [-4.848, 4.109, 20.298], [-6.832, 2.056, 20.326], [-8.813, -0.0, 20.314], [-6.833, 6.165, 20.343], [-8.813, 4.111, 20.313], [-10.8, 2.056, 20.313], [-12.778, 0.002, 20.274], [-10.797, 6.165, 20.318], [-12.778, 4.109, 20.274], [-2.87, 2.056, 20.253], [-2.876, 6.165, 20.325], [-4.857, 0.001, 22.483], [-4.857, 4.111, 22.483], [-6.835, 2.056, 22.483], [-8.813, 0.001, 22.483], [-6.835, 6.165, 22.483], [-8.813, 4.111, 22.483], [-10.791, 2.056, 22.483], [-12.769, 0.001, 22.483], [-10.791, 6.165, 22.483], [-12.769, 4.111, 22.483], [-2.878, 2.056, 22.483], [-2.878, 6.165, 22.483], [-4.857, 6.165, 22.483], [-4.857, 2.056, 22.483], [-6.835, 0.001, 22.483], [-8.813, 6.165, 22.483], [-6.835, 4.111, 22.483], [-8.813, 2.056, 22.483], [-10.791, 0.001, 22.483], [-12.769, 6.165, 22.483], [-10.791, 4.111, 22.483], [-12.769, 2.056, 22.483], [-2.878, 0.001, 22.483], [-2.878, 4.111, 22.483], [-2.878, 0.001, 24.596], [-2.878, 4.111, 24.596], [-4.857, 2.056, 24.596], [-6.835, 0.001, 24.596], [-4.857, 6.165, 24.596], [-6.835, 4.111, 24.596], [-8.813, 2.056, 24.596], [-10.791, 0.001, 24.596], [-8.813, 6.165, 24.596], [-10.791, 4.111, 24.596], [-12.769, 2.056, 24.596], [-12.769, 6.165, 24.596], [-4.857, 0.001, 24.596], [-4.857, 4.111, 24.596], [-6.835, 2.056, 24.596], [-8.813, 0.001, 24.596], [-6.835, 6.165, 24.596], [-8.813, 4.111, 24.596], [-10.791, 2.056, 24.596], [-12.769, 0.001, 24.596], [-10.791, 6.165, 24.596], [-12.769, 4.111, 24.596], [-2.878, 2.056, 24.596], [-2.878, 6.165, 24.596]]}, "notes_on_the_results": {"warnings": ["The ceramic's top, from which the height is taken, is at its highest O, and 0.37 Å above the bare face's. Of the atoms in its outer 1 Å, 6 of 6 O have risen by 0.18 to 0.52 Å, 4 of 4 In have risen by 0.13 to 0.24 Å and 2 of 4 La have sunk by 0.44 to 0.52 Å. The rest have kept their heights within 0.1 Å.", "Relaxed from where they part, the two sides would give 2.23 J/m². The work to part is less, since a side lies lower when it's relaxed as it was first made.", "To fit the cell, the film's area is reduced by over 5%. The metal's surface energy is that strained film's. The comparison with measurements used unstrained ones, so it doesn't test this one.", "The work to part, the contact angle and any cap on the work of adhesion are the strained film's too. A thick film or a drop would shed the strain, and its values would need a less strained cell.", "By PET-MAD's energies of known phases, these two would react, by 0.10 eV an atom. This is their contact before any new phase has grown."]}, "run_times": ["search of a film's placings with PET-MAD (176 atoms): 226 s on 16 vCPUs (AMD EPYC).", "r²SCAN+rVV10 relaxation of a slab, 5 runs (80 to 176 atoms): 49 to 796 s each on 16 vCPUs (AMD EPYC, Intel Xeon).", "r²SCAN+rVV10 levels of a slab (176 atoms): 96 s on 16 vCPUs (AMD EPYC).", "r²SCAN+rVV10 relaxation of a metal's crystal and slab, 2 runs (16 atoms): 31 to 81 s each on 16 vCPUs (AMD EPYC, Intel Xeon)."]}